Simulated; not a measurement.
{"series": "On surfaces of AlF₃, SiCl₄ hands one Cl to a metal atom that has 2 already, and leaves with one of the surface's halogen atoms", "what_changes": "the face or the site", "about": "These values are gathered from the members' own records, and the series may have further members that aren't given here. A pair of members is compared in the methods that have both. The methods disagree on it if two put it in opposite orders, each by more than any stated margin, and it's otherwise too close to tell if one is within that margin. Signs are counted likewise. A percentage is null where the mean size is within the margin. Agreement between methods doesn't show that they're right.", "quantities": [{"quantity": "the adsorption energy, in eV", "methods_and_checks": ["A model of a step in thermal atomic layer etching. Materials and reagents are varied systematically, so this pair needn't be a known or workable etch. A star marks what is bound to the surface. Each gas is the one written molecule, though some would condense or form dimers, as those of Al and Ga do strongly. Plane-wave PAW DFT on slabs in the DFT code, with no zero-point terms. A learned potential proposed the structures, r²SCAN+rVV10 converged them, and any other method is a single point on those. This sort missed our check against the temperatures at which chlorosilanes begin to exchange Cl for F on fluoride powders, which tests only an order. Over 14 cases, the path's highest point over the free reagent in r²SCAN+rVV10 put 16 of 22 like pairs (73%) in the measured order, where the mark was 75% and chance gives 50%. No other reagent or sort of surface was tested. Si(CH₃)₄, which doesn't react, lay above SiCl₄ on 5 of the 5 fluorides that have both values, where the mark was 5 of 6. No single step's measured barrier was found. RPBE has no dispersion term, so can put a state that dispersion binds, as it does a large adsorbed molecule, far too high. The methods' agreement is therefore also counted without it. A search with twice the effort and another seed led DFT to a highest saddle or a product over 0.1 eV lower in 8 of 28 repeated cases (by up to 1.19 eV), and to another sort of outcome in 3. On bare oxides alone, it found a lower one in 4 of 7. "], "members": [{"member": "α-AlF₃(01-12) at its fivefold site", "note": "F* + SiCl₄ → Cl* + SiFCl₃. The forms with several ligands are from one search alone. Its starting surface may be metastable. Its own record lists a doubt.", "r²SCAN+rVV10": -0.7, "HSE06-D3(BJ)": -0.66, "rev-vdW-DF2": -0.53, "RPBE": 0.37, "ωB97M-V": -0.69}, {"member": "α-AlF₃(01-12) at its sixfold site", "note": "F* + SiCl₄ → Cl* + SiFCl₃. Once the gas had left, the ligand moved to another atom. The forms with several ligands are from one search alone. Its starting surface may be metastable. Its own record lists a doubt.", "r²SCAN+rVV10": -0.67, "HSE06-D3(BJ)": -0.65, "rev-vdW-DF2": -0.5, "RPBE": 0.41, "ωB97M-V": -0.67}, {"member": "α-AlF₃(01-12) with one added AlF₃ unit", "note": "F* + SiCl₄ → Cl* + SiFCl₃. The forms with several ligands are from one search alone. Its starting surface lies 0.1 eV above its lowest form. Its starting surface may be metastable. Its own record lists a doubt.", "r²SCAN+rVV10": -0.69, "HSE06-D3(BJ)": -0.67, "rev-vdW-DF2": -0.52, "RPBE": 0.52, "ωB97M-V": -0.7}], "agreement": {"margin": 0.03, "all methods but RPBE": {"on_each_member's_sign": {"agree": 3, "disagree": 0}, "on_each_pair's_order": {"agree": 0, "disagree": 0, "too_close_to_tell": 3}}, "all methods": {"on_each_member's_sign": {"agree": 0, "disagree": 3}, "on_each_pair's_order": {"agree": 0, "disagree": 0, "too_close_to_tell": 3}}, "HSE06-D3(BJ) against r²SCAN+rVV10": {"on_each_member's_sign": {"agree": 3, "disagree": 0}, "on_each_pair's_order": {"agree": 0, "disagree": 0, "too_close_to_tell": 3}, "mean_difference": 0.0267, "mean_absolute_difference_as_percent_of_the_mean_size": 3.9, "mean_absolute_difference_in_changes_between_members_as_percent_of_their_mean_size": null}, "rev-vdW-DF2 against r²SCAN+rVV10": {"on_each_member's_sign": {"agree": 3, "disagree": 0}, "on_each_pair's_order": {"agree": 0, "disagree": 0, "too_close_to_tell": 3}, "mean_difference": 0.17, "mean_absolute_difference_as_percent_of_the_mean_size": 24.8, "mean_absolute_difference_in_changes_between_members_as_percent_of_their_mean_size": null}, "ωB97M-V against r²SCAN+rVV10": {"on_each_member's_sign": {"agree": 3, "disagree": 0}, "on_each_pair's_order": {"agree": 0, "disagree": 0, "too_close_to_tell": 3}, "mean_difference": 0.0, "mean_absolute_difference_as_percent_of_the_mean_size": 1.0, "mean_absolute_difference_in_changes_between_members_as_percent_of_their_mean_size": null}, "RPBE against r²SCAN+rVV10": {"on_each_member's_sign": {"agree": 0, "disagree": 3}, "on_each_pair's_order": {"agree": 0, "disagree": 0, "too_close_to_tell": 3}, "mean_difference": 1.12, "mean_absolute_difference_as_percent_of_the_mean_size": 163.1, "mean_absolute_difference_in_changes_between_members_as_percent_of_their_mean_size": null}}}, {"quantity": "the reaction energy, in eV", "methods_and_checks": ["A model of a step in thermal atomic layer etching. Materials and reagents are varied systematically, so this pair needn't be a known or workable etch. A star marks what is bound to the surface. Each gas is the one written molecule, though some would condense or form dimers, as those of Al and Ga do strongly. Plane-wave PAW DFT on slabs in the DFT code, with no zero-point terms. A learned potential proposed the structures, r²SCAN+rVV10 converged them, and any other method is a single point on those. This sort missed our check against the temperatures at which chlorosilanes begin to exchange Cl for F on fluoride powders, which tests only an order. Over 14 cases, the path's highest point over the free reagent in r²SCAN+rVV10 put 16 of 22 like pairs (73%) in the measured order, where the mark was 75% and chance gives 50%. No other reagent or sort of surface was tested. Si(CH₃)₄, which doesn't react, lay above SiCl₄ on 5 of the 5 fluorides that have both values, where the mark was 5 of 6. No single step's measured barrier was found. RPBE has no dispersion term, so can put a state that dispersion binds, as it does a large adsorbed molecule, far too high. The methods' agreement is therefore also counted without it. A search with twice the effort and another seed led DFT to a highest saddle or a product over 0.1 eV lower in 8 of 28 repeated cases (by up to 1.19 eV), and to another sort of outcome in 3. On bare oxides alone, it found a lower one in 4 of 7. "], "members": [{"member": "α-AlF₃(01-12) at its fivefold site", "note": "F* + SiCl₄ → Cl* + SiFCl₃. The forms with several ligands are from one search alone. Its starting surface may be metastable. Other bonds changed too, so its value isn't this step's."}, {"member": "α-AlF₃(01-12) at its sixfold site", "note": "F* + SiCl₄ → Cl* + SiFCl₃. Once the gas had left, the ligand moved to another atom. A first search with the ligand held on the reacting atom put it 0.3 eV higher in r²SCAN+rVV10. The forms with several ligands are from one search alone. Its starting surface may be metastable. Its own record lists a doubt. ", "r²SCAN+rVV10": 0.49, "HSE06-D3(BJ)": 0.49, "rev-vdW-DF2": 0.54, "RPBE": 0.7, "ωB97M-V": 0.46}, {"member": "α-AlF₃(01-12) with one added AlF₃ unit", "note": "F* + SiCl₄ → Cl* + SiFCl₃. Its starting surface may be metastable. The surfaces before and after are each in the lowest form that was found with the ligand on that atom, and not the path's own. In that form the metal atom has moved by 4.8 Å, and the value includes that. Its own record lists a doubt.", "r²SCAN+rVV10": -0.02, "rev-vdW-DF2": 0.0, "RPBE": 0.08, "HSE06-D3(BJ)": -0.07, "ωB97M-V": -0.04}], "agreement": {"margin": 0.03, "all methods but RPBE": {"on_each_member's_sign": {"agree": 1, "disagree": 0, "too_close_to_tell": 1}, "on_each_pair's_order": {"agree": 1, "disagree": 0}}, "all methods": {"on_each_member's_sign": {"agree": 1, "disagree": 1}, "on_each_pair's_order": {"agree": 1, "disagree": 0}}, "HSE06-D3(BJ) against r²SCAN+rVV10": {"on_each_member's_sign": {"agree": 1, "disagree": 0, "too_close_to_tell": 1}, "on_each_pair's_order": {"agree": 1, "disagree": 0}, "mean_difference": -0.025, "mean_absolute_difference_as_percent_of_the_mean_size": 9.8, "mean_absolute_difference_in_changes_between_members_as_percent_of_their_mean_size": 9.8}, "rev-vdW-DF2 against r²SCAN+rVV10": {"on_each_member's_sign": {"agree": 1, "disagree": 0, "too_close_to_tell": 1}, "on_each_pair's_order": {"agree": 1, "disagree": 0}, "mean_difference": 0.035, "mean_absolute_difference_as_percent_of_the_mean_size": 13.7, "mean_absolute_difference_in_changes_between_members_as_percent_of_their_mean_size": 5.9}, "ωB97M-V against r²SCAN+rVV10": {"on_each_member's_sign": {"agree": 1, "disagree": 0, "too_close_to_tell": 1}, "on_each_pair's_order": {"agree": 1, "disagree": 0}, "mean_difference": -0.025, "mean_absolute_difference_as_percent_of_the_mean_size": 9.8, "mean_absolute_difference_in_changes_between_members_as_percent_of_their_mean_size": 2.0}, "RPBE against r²SCAN+rVV10": {"on_each_member's_sign": {"agree": 1, "disagree": 0, "too_close_to_tell": 1}, "on_each_pair's_order": {"agree": 1, "disagree": 0}, "mean_difference": 0.155, "mean_absolute_difference_as_percent_of_the_mean_size": 60.8, "mean_absolute_difference_in_changes_between_members_as_percent_of_their_mean_size": 21.6}}}]}